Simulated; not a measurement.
{"formula": "Cu2MgSiSe4", "space_group": "Pmn2_1", "property": "point defect", "of": {"defect": "Mg on Cu's site"}, "method": {"name": "HSE06 supercell at one k-point, with the atoms relaxed from where r²SCAN left them after a search in PBEsol, and corrected for its size, with r²SCAN's changes of energy in a larger supercell of 160 atoms", "program": "VASP 6.6.1, with our DFT code for the band gap and the permittivities, and pydefect 0.10.1 for the correction", "known_error": "This sort of defect wasn't checked systematically, but donors' levels deeper than 0.1 eV were 0.3 eV from measured ones on average, and anion vacancies' 0.5 eV; those tests had no larger supercell and no relaxation in the hybrid."}, "notes": ["Charges from +1 to −1 were calculated, in a supercell of 64 atoms whose images lie 12.3 Å apart. There, at one mean-value k-point, away from Γ, VASP relaxed 15 defect structures with PBEsol, and then, with r²SCAN, the best at each charge that the defect held. A relaxation stops, often at its first step in the second functional, once it is predicted to gain under 4 meV more in the first or 8 meV in the second, and that gain is counted. One that runs out of steps may have up to 50 meV left. The size correction (after Kumagai and Oba) uses a static permittivity of 8.8 to 9.3 by axis.", "Only the nearest neighbours are listed, so longer bonds may be left out.", "The remaining notes are on the crystal's structure and ground state.", "r²SCAN puts Cu's and Ag's filled d levels too high, so such a compound's gap is typically 0.6 to 1.1 eV too narrow, and can close."], "caution": "Some of these results are doubtful; see the notes after them.", "structure": {"cell": {"a": 7.955, "b": 6.782, "c": 6.514}, "sites": [["Cu", "4b", 0.2474, 0.177, 0], ["Mg", "2a", 0, 0.3461, 0.4889], ["Si", "2a", 0, 0.6764, 0.9913], ["Se", "2a", 0, 0.3533, 0.8868], ["Se", "2a", 0, 0.6967, 0.344], ["Se", "4b", 0.2315, 0.8409, 0.8678]], "relaxed_in": "r²SCAN", "starting_structure": "a measured one from the Crystallography Open Database"}, "values": {"host_band_gap_eV": 2.18, "stable_charges": [1, 0], "further_charges_may_be_stable": true, "transition_levels": [{"charges": "+1/0", "above_valence_band_eV": null, "below_conduction_band_eV": null}]}, "ground_state": {"method": "r²SCAN", "program": "our DFT code", "energy_above_hull_meV_per_atom": 14, "magnetic_order": "none"}, "notes_on_the_results": {"notes": ["VASP then relaxed the perfect cell and three of the defect's structures in HSE06, on the same lattice. The perfect cell's atoms moved by up to 0.02 Å, which gained 0.08 eV, and the defect's structures were given the same moves beforehand. The valence-band top is the perfect cell's highest level, moved by r²SCAN's step from its k-point to the true top. The gap of 2.18 eV is HSE06's by our DFT code on r²SCAN's structure, plus the 0.08 eV by which relaxing widened it at the cell's k-point.", "With r²SCAN, VASP also relaxed the states that are stable or nearly so in a larger supercell, of 160 atoms whose images lie 15.9 Å apart, and corrected them likewise. That changed their energies by 0.00 eV at +1, +0.08 eV at 0 and +0.22 eV at −1. HSE06 wasn't run in that cell, and its energies at those charges are given the same changes.", "As the Fermi level rises through the gap, the defect's charge goes from +1 to 0. (+1/0) isn't settled: at a charge of 0, the search for a trapped electron found only one that has at most a quarter of its orbital on any one atom, and whose depth this method can't give. It isn't known whether the defect can turn negative.", "Counting from the valence-band top, the study from r²SCAN's energies, in HSE06's gap of 2.10 eV on r²SCAN's structure, has (+1/0) not settled.", "At a charge of +1, it has 4 Se at 2.54 to 2.57 Å, where Cu had 4 Se at 2.42 to 2.45 Å.", "At a charge of −1 it can rearrange, but the best such structure that was found misses being stable by 0.32 eV where it comes nearest: it has 4 Se at 2.43 to 2.58 Å, where Cu had 4 Se at 2.42 to 2.45 Å.", "The defect's own relaxation in HSE06 gained 0.00 eV at +1, 0.02 eV at 0 and 0.04 eV at −1.", "These further numbers aren't settled. By HSE06's own states, at +1, 0 and −1, (+1/0) lies 0.11 eV inside the conduction band. The energy of an electron in a wide orbital depends on the cell. At its one k-point, the perfect crystal's lowest empty level lies 0.50 eV above the conduction-band bottom, and the electron gains up to 0.09 eV by exchange with itself."]}, "run_times": {"this_property": ["Our DFT code, r²SCAN single point (16 atoms, 36 k-points): 23 s on 4 vCPUs (AMD EPYC).", "Our DFT code, HSE06 single point with band energies (16 atoms, 54 k-points, bands at 5 k-points): 5.0 min on 16 vCPUs (AMD EPYC).", "Our DFT code, r²SCAN single point with band energies (16 atoms, 54 k-points, bands at 4 k-points): 20 s on 4 vCPUs (AMD EPYC).", "Our DFT code, r²SCAN DFPT Γ-point phonons, permittivity and Born charges with their ground state (16 atoms, 72 k-points, further k-points of its own for the field's response): 10 min on 4 vCPUs (Intel Xeon 6975P-C).", "pydefect, finite-size charge corrections, 23 runs: 2 to 4 s each on 4 vCPUs, summing to 64 s.", "Its runs, timed or not, include those on the perfect crystal, and the semilocal search for the defect's structures."]}}